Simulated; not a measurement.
{"formula": "Ca4RuN4", "space_group": "P-1", "property": "Bader charges", "method": {"name": "r²SCAN, with Bader's analysis of the density", "program": "our DFT code", "known_error": "In our tests on over 100 crystals, our DFT code's and VASP's mean charges of an element differed by 0.01 e in the median, and by about 0.3 e at most, in perchlorates, where our DFT code's match a calculation with all the electrons."}, "notes": ["Sites are numbered by element in the order of the structure's list, and are given only where an element's atoms differ by 0.05 e or more.", "A Bader charge is not an oxidation state: in a salt it's usually smaller, and in an alloy it also counts how the atoms share the space.", "Our own script averages the atoms' charges, and gives any maximum of the density on a bond between two like atoms of a non-metal or metalloid to those atoms."], "caution": "The crystal's structure or ground state is in some doubt; see the notes after the results.", "structure": {"cell": {"a": 6.022, "b": 6.035, "c": 8.573, "alpha": 87.48, "beta": 70.16, "gamma": 69.34}, "sites": [["Ca", "2i", 0.0612, 0.2338, 0.4317], ["Ca", "2i", 0.1908, 0.2265, 0.0192], ["Ca", "2i", 0.2689, 0.7166, 0.1533], ["Ca", "2i", 0.4289, 0.2926, 0.6209], ["Ru", "2i", 0.382, 0.8003, 0.7564], ["N", "2i", 0.1708, -0.0002, 0.6614], ["N", "2i", 0.2695, 0.554, 0.8907], ["N", "2i", 0.3008, 0.4828, 0.3829], ["N", "2i", 0.4206, 0.0232, 0.2018]], "relaxed_in": "r²SCAN", "starting_structure": "a calculated one from the Materials Project"}, "values": {"mean_charges_e": {"Ca": 1.4, "Ru": 0.88, "N": -1.62}, "charges_of_unlike_sites_e": {"N1": -1.5, "N2": -1.69, "N3": -1.69, "N4": -1.62}, "mean_basin_volumes_Å3": {"Ca": 13.0, "Ru": 16.7, "N": 17.0}}, "ground_state": {"method": "r²SCAN", "program": "our DFT code", "energy_above_hull_meV_per_atom": 95, "magnetic_order": "none"}, "notes_on_the_results": {"notes": ["The remaining notes are on the crystal's structure and ground state.", "In r²SCAN, a gap as narrow as this crystal's is often half the real one, or less."]}, "run_times": {"this_property": ["Our DFT code, r²SCAN single point with Bader charges (18 atoms, 144 k-points): 15 s on 16 vCPUs (AMD EPYC)."]}}